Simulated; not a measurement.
{"step": "SiI3CH3* → SiI2CH3* + I*", "face": "tetragonal MoSi₂(110)", "about": "Part of a network of reactions for the thermal atomic layer deposition of MoSi2 on itself. The slab was cut from the crystal at rev-vdW-DF2's lattice (a = 3.215, c = 7.867 Å), and is 6.8 Å thick, with its lowest 50% of atoms held and Mo and Si outermost. In rev-vdW-DF2 its surface energy is 8% above that of the lowest face that was tried, (112), at chemical potentials midway between those of the film's equilibria with its two neighbouring solids. In rev-vdW-DF2's tests of this slab with Cl, CO and an adatom, a finer k-mesh than the energies' moved an energy of adsorption by up to 0.005 eV (0.2%), a wider cell (where the site was the same) by 0.007 eV (0.3%), and more held layers by 0.04 eV (2.1%), where the percentages are of those energies' mean size. The film is taken to be this form of the crystal, though it may grow in another, or be amorphous.", "method": "Plane-wave PAW DFT in our DFT code. rev-vdW-DF2 made the structures and vibrations, from starts that learned potentials proposed, and r²SCAN+rVV10, optB88-vdW and RPBE are single points on those structures. optB88-vdW is close kin to rev-vdW-DF2, so their agreement shows little, and RPBE has no dispersion, so it binds large fragments too weakly. A star marks what is adsorbed. Each fragment is alone in its cell on a clean face, where a film that grows is crowded and rough. Energies are electronic, with no zero-point energy unless they say so. The slab is Mo28Si56, with its lowest 42 atoms held, in a cell of 1.25 nm² by 25 Å, with a dipole correction. Its k-mesh is 2×2 shifted for structures and 3×3 for energies, which are extrapolated from a Gaussian smearing of 0.2 eV. Each energy had a search for lower electronic states. rev-vdW-DF2's also tested for a magnet, and the other methods have spin only where it found one. Wavenumbers are with the slab held still, so by the reduced mass the stretch of a bond to one of its atoms is too low, by up to about half where that atom is much the lighter. Reactants and products are each at their lowest found, and apart, from runs that aren't among those timed here. For a metal complex that any cycle doses, a whole silane, H2, O2, O3 and N2O, that is only among the forms in which it lands from the gas. Free molecules and solids were relaxed in rev-vdW-DF2 too, in cells and meshes of their own, and each method has one cutoff for them and the slab. Atoms count as bonded within 1.22 times the sum of their covalent radii plus 0.1 Å, and hollows of different stacking aren't told apart.", "search": "The learned potential PET-MAD began 18 scans and 40 guesses with the bonds half made, and refined the lowest, which it also tried at 24 other places. Another learned potential climbed from 32 copies of the lowest tops. DFT tried 3 of the lowest paths, and a lower one may exist. Moves between sites and conformers are taken to be faster than the step. One calculator jumped between all these structures, which is the likely cause of any warning on its trajectory's energy.", "known_errors": ["Against 15 barriers of small molecules on Ru, Rh, Ir and NiAl, derived from measurements (three are those of functionals that match molecular beams, one of them RPBE), the mean absolute error was 0.41 eV (46% of the mean size) in rev-vdW-DF2, 0.50 (55%) in r²SCAN+rVV10, 0.35 (39%) in optB88-vdW and 0.16 (18%) in RPBE. On average rev-vdW-DF2 put the 7 from the gas 0.56 eV (77%) too low, the 5 splittings on the surface 0.29 eV (31%) too low and the 3 recombinations 0.28 eV (22%) too high. In rev-vdW-DF2, 29 differences between them of over 0.2 eV (0.87 on average) were 58% off, and 86% had the right sign. So rev-vdW-DF2 missed our pass mark (0.2 eV and 25%, with differences under 50% off and 85% right in sign). RPBE met it. Trends between faces are barely tested. No measured case had a halogen, a precursor or a large ligand, or was on Mo or a silicide.", "A random 162 steps were searched again on PET-MAD alone, about three times as hard and from another seed. In rev-vdW-DF2 its top was over 0.1 eV lower (about 14% of a typical barrier) in 24, and that much higher in 11. Only 10 of the lower ones were converged saddles that lead to the products, and those were at most 0.5 eV lower.", "As a test of the program alone, VASP made r²SCAN+rVV10 single points on the same structures for 1099 steps of smaller fragments without spin. Its barriers differed from our DFT code's by a mean 0.004 eV (0.6% of their mean size), and by at most 0.03."], "outcome": "The top is a saddle that was converged on DFT's forces, with a negative curvature along its mode. DFT relaxations from its two sides gave the structures before and after it. Those could stop at 0.05 eV/Å, so either may be a shelf and no true minimum. The Si–I distance is already 3.28 Å in the minimum before this saddle, which is past what counts as a bond. ", "top_above_the_reactants_eV": {"rev-vdW-DF2": 0.27, "r²SCAN+rVV10": 0.3, "optB88-vdW": 0.32, "RPBE": 0.3, "range": "0.05 eV, 17% of their mean size (0.05 eV without RPBE)"}, "top_above_the_free_molecule_eV": {"rev-vdW-DF2": -2.65, "r²SCAN+rVV10": -2.51, "optB88-vdW": -2.62, "RPBE": -0.89, "range": "1.76 eV, 81% of their mean size (0.14 eV without RPBE)", "signs": "agree"}, "reaction_energy_eV": {"rev-vdW-DF2": -0.71, "r²SCAN+rVV10": -0.71, "optB88-vdW": -0.66, "RPBE": -0.74, "range": "0.08 eV, 11% of their mean size (0.05 eV without RPBE)", "signs": "agree"}, "rates": {"about": "By transition-state theory, at kT/h over the highest in free energy of the top and the two sides, with no tunnelling, diffusion or count of equivalent paths. Where two fragments meet, a constant is per site, and is to be multiplied by both coverages. The adsorbate's atoms vibrate harmonically on a rigid slab, with imaginary modes and those under 50 cm⁻¹ raised to that, which understates the entropy of what is loosely bound.", "°C": [200, 300, 400], "forward": {"rev-vdW-DF2_zero_point_change_to_the_top_eV": -0.01, "rev-vdW-DF2_prefactor_over_the_top_at_300_°C_per_s": "3.4e+12", "log10_rate_constant_per_s": {"rev-vdW-DF2": [9.8, 10.3, 10.7], "r²SCAN+rVV10": [9.4, 10.0, 10.4], "optB88-vdW": [9.3, 9.8, 10.3], "RPBE": [9.4, 10.0, 10.4], "range": [0.5, 0.5, 0.4], "range_without_RPBE": [0.5, 0.5, 0.4]}}, "backward": {"rev-vdW-DF2_zero_point_change_to_the_top_eV": 0.01, "rev-vdW-DF2_prefactor_over_the_top_at_300_°C_per_s": "7.7e+11", "log10_rate_constant_per_s": {"rev-vdW-DF2": [1.4, 3.2, 4.5], "r²SCAN+rVV10": [1.0, 2.9, 4.2], "optB88-vdW": [1.4, 3.2, 4.5], "RPBE": [0.7, 2.7, 4.0], "range": [0.7, 0.5, 0.5], "range_without_RPBE": [0.4, 0.3, 0.3]}}, "from_the_gas": {"about": "Of an ideal gas that is trapped at every collision, and then either leaves or takes this step, on 15 sites a nm².", "collisions_per_site_and_s_at_10_Pa": [3900.0, 3600.0, 3300.0], "log10_chance_per_collision": {"rev-vdW-DF2": [0.0, 0.0, 0.0], "r²SCAN+rVV10": [0.0, 0.0, 0.0], "optB88-vdW": [0.0, 0.0, 0.0], "RPBE": [0.0, 0.0, 0.0], "range": [0.0, 0.0, 0.0], "range_without_RPBE": [0.0, 0.0, 0.0]}}}, "in_rev-vdW-DF2": {"apart": {"SiI3CH3*": "Si to 1 Si; I to 1 Mo (×3)", "SiI2CH3*": "Si to 1 Mo and 1 Si; I to 1 Mo (×2)", "I*": "I to 1 Mo"}, "along_the_path": {"before": {"eV_against_the_top_on_the_structures_mesh": -0.07, "parting_Si5–I6_Å": 3.28, "bonded": "Si to 1 Mo and 1 Si; I to 1 Mo and 1 Si; I to 1 Mo (×2)"}, "top": {"eV_against_the_top_on_the_structures_mesh": 0.0, "parting_Si5–I6_Å": 3.7, "bonded": "Si to 1 Si; I to 1 Mo and 1 Si; I to 1 Mo (×2)"}, "after": {"eV_against_the_top_on_the_structures_mesh": -0.06, "parting_Si5–I6_Å": 3.91, "bonded": "Si to 1 Si; I to 1 Mo and 1 Si; I to 1 Mo (×2)"}}, "at_the_top": {"bonds_to_the_slab_Å": {"Si5–Si(s)": [2.42], "I6–Si(s)": [2.81], "I6–Mo(s)": [2.96], "I7–Mo(s)": [2.86], "I8–Mo(s)": [2.87]}, "own_bonds_Å": {"C1–H2": 1.1, "C1–H3": 1.1, "C1–H4": 1.1, "C1–Si5": 1.9, "Si5–I7": 2.68, "Si5–I8": 2.67}, "bader_charge_e": -0.71, "bader_charges_e": {"C1": -0.7, "H2": 0.03, "H3": 0.03, "H4": 0.03, "Si5": 1.06, "I6": -0.41, "I7": -0.38, "I8": -0.38}, "work_function_eV": {"clean": 4.45, "with_it": 4.41}, "d_band_centre_of_the_bonded_atoms_when_clean_eV": -0.11, "largest_move_of_a_slab_atom_Å": 0.16, "wavenumbers_cm-1": "12 29 35 47 55 66 96 99 102 155 165 173 217 224 280 643 732 751 1205 1385 1392 2936 3022 3044", "structure_Å": "C1 0.00 0.00 4.23; H2 -0.85 0.17 4.91; H3 0.76 0.77 4.41; H4 0.43 -0.99 4.42; Si5 -0.69 0.11 2.46; I6 2.94 -0.60 2.61; I7 -1.78 2.54 2.76; I8 -2.56 -1.78 2.77; Si(s) -1.16 0.21 0.09; Si(s) 4.10 -0.80 0.06; Mo(s) 1.47 -0.30 0.05; Mo(s) -2.00 2.70 -0.09; Mo(s) -2.86 -1.78 -0.08"}}, "doubts": ["Some of these results are doubtful; see the notes after them."], "notes_on_the_results": {"doubts": ["On a rigid slab the saddle has no imaginary mode, so its lowest one is left out of the rates."]}, "run_times": ["a search for a fragment's poses with the learned potential PET-MAD (92 atoms): 605 s on 16 vCPUs (AMD EPYC).", "a search for a step's saddles with the learned potential PET-MAD (92 atoms): 1,083 s on 16 vCPUs (Intel Xeon).", "rev-vdW-DF2 search for a saddle and its ends in our DFT code, with the learned potential PET-MAD choosing the steps, 3 runs (92 atoms): 215 to 3,208 s each on 16 vCPUs (AMD EPYC, Intel Xeon).", "rev-vdW-DF2 relaxation of a slab in our DFT code (84 atoms): 23 s on 16 vCPUs (AMD EPYC).", "rev-vdW-DF2 single point on a slab in our DFT code, with a search for lower electronic states, 3 runs (84 to 92 atoms): 23 to 313 s each on 16 vCPUs (AMD EPYC).", "r²SCAN+rVV10 single point on a slab in our DFT code, with a search for lower electronic states, 2 runs (84 to 92 atoms): 89 to 121 s each on 16 vCPUs (AMD EPYC).", "optB88-vdW single point on a slab in our DFT code, with a search for lower electronic states, 2 runs (84 to 92 atoms): 34 to 36 s each on 16 vCPUs (AMD EPYC).", "RPBE single point on a slab in our DFT code, with a search for lower electronic states, 2 runs (84 to 92 atoms): 36 to 37 s each on 16 vCPUs (AMD EPYC).", "searches for saddles and their ends with a learned potential, and not DFT (92 atoms): 21 s on one shared H100.", "rev-vdW-DF2 force constants of an adsorbate by finite differences in our DFT code, 2 runs (92 atoms): 244 to 413 s each on 16 vCPUs (AMD EPYC, Intel Xeon)."]}